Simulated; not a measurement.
{"material": "amorphous SiO₂/largely crystalline HfO₂ with an oxide layer of 50% Mg and 50% Sr", "family": "dipole layers between amorphous silica and largely crystalline hafnia", "design": {"dopant": "Mg", "codopant": "Sr", "share": 50}, "added_cations_1e14_per_cm2": {"Mg": 3.63, "Sr": 3.63}, "method": "Learned potentials made this structure. NEP89 quenched the two films, and PET-MAD relaxed them, and then, with every mass set to 25 u, melted the middle of the stack at 5000 K, held it at 3200 K for 4.5 ps, cooled it to 1400 K in 9 ps and then to 100 K, and relaxed it. r²SCAN at 500 eV (PAW, Γ point, dipole correction) then relaxed it for up to 12 steps, towards 0.12 eV/Å. Atoms tagged 0 stayed where the potentials put them, and those tagged 2 moved as one body. The undoped stacks' and crystalline oxides' values were calculated beforehand in the DFT code, with the same PAW files. A threshold shift is the vacuum step of a blank, which is the same stack with a layer of HfO₂, less this stack's.", "check_against_measurements": "This method missed its check: for six elements, differences between mean shifts were 0.32 V off, where 0.25 was allowed and predicting no change gives 0.44. That supports a large change's direction, and not its size. The other quantities are unchecked. Measured with Sr alone, in other stacks: the most negative of five caps of unknown dose (Kirsch et al., Applied Physics Letters, 2008), whose shifts were 0.25 to 0.6 V in size (Sivasubramani et al., VLSI Symposium 2007).", "limits": "There is no silicon channel, gate metal or fixed charge, and the layer was put at the interface by hand. The potentials have no explicit long-range electrostatics. PET-MAD's energies favour large dipoles more than r²SCAN's do, so it probably exaggerates differences between layers. The slab's free faces can set its gap. The melt's height is fixed by an assumed volume for each oxide, which the added thickness mostly repeats.", "note": "This is one small glass. Its step scatters from glass to glass by 0.6 to 1.2 V, depending on the layer, so only the mean of many is a prediction. A state's shares are as the DFT code divides it among the atoms, and another division would give other shares.", "zero_of_the_shifts": "The blank only adds HfO₂ to HfO₂, which should shift nothing, yet its vacuum step lies 0.26 ± 0.05 V from that of the stack with no layer, for an unknown cause. So the zero of these shifts is unsure by about that much, and those from the blank were mostly more negative than the measured ones.", "threshold_shift_of_all_cells_V": {"mean": -0.717, "standard_error": 0.08, "cells": 128, "mean_from_the_stack_with_no_layer": -0.452}, "r2SCAN": {"vacuum_step_hafnia_less_silica_eV": -0.13, "slab_gap_eV": 3.989, "highest_filled_state_shares": {"O": 0.95, "Si": 0.0, "Hf": 0.04, "Mg": 0.0, "Sr": 0.0}, "lowest_empty_state_shares": {"O": 0.67, "Si": 0.19, "Hf": 0.04, "Mg": 0.05, "Sr": 0.05}, "threshold_shift_V": -1.146, "largest_force_left_eV_per_angstrom": 0.111, "dopants": {"Mg": {"effective_coordination_number": 4.32, "oxygen_bond_angstrom": 1.994, "share_of_its_oxygens_on_Si": 0.24, "share_of_its_oxygens_on_Hf": 0.76}, "Sr": {"effective_coordination_number": 5.49, "oxygen_bond_angstrom": 2.55, "share_of_its_oxygens_on_Si": 0.68, "share_of_its_oxygens_on_Hf": 0.53}}, "Si_O_Si_bridges": 42, "oxygens_on_one_Si": 11, "O_O_bonds": 0}, "structure_from_the_learned_potentials": {"cell_angstrom": [10.5, 10.5, 29.0], "elements": "O O O O O O Si O Si Si Si O O O O O Si Si Si O O O O O O Si Si Si O O O Si O O O O Si O O O O Si O O O O Si Si O O Si Si O O Si O O O O O Si Si Si Si O O O Si O O O Si O O Hf O O Hf Hf Hf O O O Hf O O O O Hf O O O Hf O O Hf O O O O Hf O Hf O O Hf O O O O O O Hf Hf Hf O Hf Hf O O O Hf Hf O Hf O O O Hf O Hf O O O O O O O O Hf Hf O O Hf Mg Mg Sr O O O O O O O O Mg Sr Sr Mg Sr", "tags": "0100011001001011101011011001110111101000011011110111000011000001101010102222111211211221221221212221112212222111221111111222111212112121212222111111111111111111", "positions_angstrom": [[2.609, 7.785, 8.5], [4.235, 5.028, 11.628], [5.663, 5.964, 8.717], [4.306, 8.141, 6.552], [8.296, 1.01, 6.388], [8.274, 8.775, 12.066], [7.794, 0.56, 14.441], [8.242, 5.737, 7.712], [5.286, 4.387, 8.651], [8.442, 5.27, 10.939], [10.488, 8.053, 6.666], [6.395, 3.799, 7.641], [2.854, 2.826, 11.864], [2.153, 3.563, 5.932], [5.486, 3.564, 9.979], [1.332, 9.947, 9.48], [2.611, 4.435, 11.717], [8.825, 5.439, 6.225], [1.275, 8.314, 9.293], [3.838, 4.085, 7.989], [4.463, 1.157, 10.322], [1.989, 5.499, 12.757], [0.274, 1.742, 6.222], [9.313, 5.693, 12.192], [1.327, 0.256, 13.428], [6.728, 1.001, 6.718], [0.624, 3.317, 6.466], [2.818, 10.273, 13.843], [7.835, 6.498, 10.018], [10.156, 0.332, 11.311], [6.477, 1.127, 8.346], [5.612, 0.335, 9.498], [10.197, 2.39, 13.152], [6.585, 10.178, 10.618], [5.348, 2.691, 12.362], [6.797, 8.0, 7.736], [0.429, 3.688, 9.63], [1.538, 8.068, 6.148], [9.853, 0.628, 8.416], [2.889, 5.972, 6.476], [6.051, 10.086, 6.295], [10.455, 0.883, 12.845], [0.756, 2.142, 9.987], [4.785, 4.361, 5.572], [3.805, 0.49, 12.733], [1.6, 4.562, 10.406], [4.1, 1.755, 11.811], [0.238, 0.621, 9.797], [9.567, 6.902, 5.928], [9.425, 4.244, 10.055], [6.772, 9.43, 12.065], [9.123, 8.646, 13.439], [9.976, 4.324, 5.896], [4.895, 9.647, 8.616], [7.15, 6.618, 8.529], [6.222, 2.207, 5.735], [0.037, 7.967, 13.356], [1.346, 7.635, 10.713], [7.487, 4.775, 5.462], [0.604, 3.731, 8.02], [3.409, 4.463, 6.455], [5.507, 8.925, 7.298], [6.265, 3.812, 6.021], [5.589, 4.042, 11.502], [7.824, 2.128, 14.782], [0.049, 7.833, 8.317], [7.081, 4.62, 11.699], [2.859, 7.511, 6.916], [8.153, 8.225, 14.646], [9.984, 9.557, 6.317], [6.775, 0.09, 13.273], [9.77, 0.587, 6.809], [8.894, 3.542, 21.523], [1.901, 8.793, 21.53], [7.144, 10.206, 22.009], [3.644, 1.147, 23.538], [3.316, 0.2, 15.316], [3.495, 1.279, 17.066], [1.839, 3.327, 19.419], [5.396, 2.294, 23.111], [0.129, 4.712, 19.828], [5.238, 4.953, 18.097], [3.649, 8.838, 23.489], [0.158, 0.707, 18.244], [3.718, 6.089, 16.265], [1.897, 6.071, 21.721], [7.147, 6.397, 23.533], [7.199, 4.877, 19.839], [7.146, 4.956, 22.007], [1.896, 3.543, 21.526], [4.888, 10.18, 17.508], [5.399, 3.54, 21.524], [3.645, 10.206, 22.012], [4.048, 7.753, 19.031], [8.896, 8.791, 21.527], [8.544, 8.379, 16.664], [0.147, 6.397, 23.535], [5.394, 0.819, 21.723], [7.146, 1.148, 23.533], [1.919, 10.162, 17.836], [0.046, 5.92, 17.695], [8.964, 4.632, 17.843], [8.895, 2.294, 23.108], [3.647, 3.588, 23.483], [3.636, 10.13, 19.963], [1.898, 7.542, 23.113], [1.896, 0.82, 21.722], [0.145, 1.148, 23.536], [3.648, 6.395, 23.534], [3.588, 2.248, 19.124], [1.573, 7.155, 18.499], [3.533, 4.714, 19.905], [0.146, 10.208, 22.011], [3.646, 4.956, 22.007], [7.226, 5.671, 17.947], [7.124, 2.462, 19.048], [5.288, 3.329, 19.35], [3.409, 6.046, 18.213], [6.719, 7.458, 17.034], [0.256, 9.822, 19.865], [3.393, 2.958, 15.861], [5.397, 7.543, 23.109], [1.896, 2.294, 23.111], [0.145, 8.839, 23.486], [5.298, 9.336, 19.218], [7.124, 9.793, 19.842], [5.345, 2.327, 17.3], [8.896, 0.818, 21.721], [2.08, 8.905, 19.364], [5.394, 8.791, 21.524], [7.302, 2.191, 16.849], [9.165, 2.037, 17.62], [5.397, 6.068, 21.718], [0.149, 2.097, 19.748], [7.143, 8.839, 23.483], [1.854, 4.69, 17.908], [7.146, 3.59, 23.485], [9.261, 9.815, 17.776], [0.143, 3.59, 23.482], [0.146, 4.958, 22.008], [8.897, 7.543, 23.112], [8.897, 6.07, 21.721], [8.804, 7.127, 18.455], [8.988, 3.334, 19.415], [4.863, 4.192, 16.222], [0.46, 6.611, 12.013], [1.707, 6.952, 14.933], [9.297, 10.426, 13.814], [3.05, 8.676, 13.75], [5.665, 8.381, 12.456], [10.253, 7.441, 16.366], [0.345, 4.97, 15.837], [7.384, 10.48, 15.909], [6.973, 4.208, 16.335], [1.516, 2.124, 17.522], [1.655, 3.622, 16.228], [3.684, 7.623, 11.584], [9.078, 4.194, 14.248], [8.882, 8.877, 19.571], [5.285, 8.831, 15.354]]}, "structure_after_r2SCAN": {"cell_angstrom": [10.5, 10.5, 29.0], "elements": "O O O O O O Si O Si Si Si O O O O O Si Si Si O O O O O O Si Si Si O O O Si O O O O Si O O O O Si O O O O Si Si O O Si Si O O Si O O O O O Si Si Si Si O O O Si O O O Si O O Hf O O Hf Hf Hf O O O Hf O O O O Hf O O O Hf O O Hf O O O O Hf O Hf O O Hf O O O O O O Hf Hf Hf O Hf Hf O O O Hf Hf O Hf O O O Hf O Hf O O O O O O O O Hf Hf O O Hf Mg Mg Sr O O O O O O O O Mg Sr Sr Mg Sr", "tags": "0100011001001011101011011001110111101000011011110111000011000001101010102222111211211221221221212221112212222111221111111222111212112121212222111111111111111111", "positions_angstrom": [[2.609, 7.785, 8.5], [4.243, 4.947, 11.612], [5.663, 5.964, 8.717], [4.306, 8.141, 6.552], [8.296, 1.01, 6.388], [8.344, 8.7, 11.921], [7.807, 0.437, 14.298], [8.242, 5.737, 7.712], [5.286, 4.387, 8.651], [8.444, 5.241, 10.934], [10.488, 8.053, 6.666], [6.395, 3.799, 7.641], [2.857, 2.755, 11.849], [2.153, 3.563, 5.932], [5.514, 3.543, 9.955], [1.353, 9.94, 9.444], [2.621, 4.36, 11.698], [8.825, 5.439, 6.225], [1.27, 8.309, 9.291], [3.838, 4.085, 7.989], [4.477, 1.166, 10.265], [1.992, 5.415, 12.726], [0.274, 1.742, 6.222], [9.314, 5.671, 12.181], [1.36, 0.118, 13.37], [6.728, 1.001, 6.718], [0.624, 3.317, 6.466], [2.865, 10.106, 13.694], [7.828, 6.467, 10.014], [10.172, 0.287, 11.27], [6.477, 1.127, 8.346], [5.627, 0.327, 9.485], [10.306, 2.301, 13.143], [6.631, 10.16, 10.554], [5.362, 2.621, 12.332], [6.797, 8.0, 7.736], [0.439, 3.663, 9.626], [1.538, 8.068, 6.148], [9.853, 0.628, 8.416], [2.889, 5.972, 6.476], [6.051, 10.086, 6.295], [10.506, 0.793, 12.811], [0.775, 2.12, 9.969], [4.785, 4.361, 5.572], [3.816, 0.374, 12.591], [1.631, 4.522, 10.376], [4.107, 1.698, 11.772], [0.255, 0.604, 9.78], [9.567, 6.902, 5.928], [9.437, 4.218, 10.05], [6.822, 9.303, 11.935], [9.15, 8.555, 13.32], [9.976, 4.324, 5.896], [4.895, 9.647, 8.616], [7.15, 6.618, 8.529], [6.222, 2.207, 5.735], [0.08, 7.921, 13.287], [1.338, 7.605, 10.692], [7.487, 4.775, 5.462], [0.604, 3.731, 8.02], [3.409, 4.463, 6.455], [5.507, 8.925, 7.298], [6.265, 3.812, 6.021], [5.608, 3.979, 11.489], [7.835, 2.009, 14.563], [0.049, 7.833, 8.317], [7.095, 4.566, 11.685], [2.859, 7.511, 6.916], [8.131, 8.128, 14.484], [9.984, 9.557, 6.317], [6.768, -0.097, 13.183], [9.77, 0.587, 6.809], [9.024, 3.307, 21.268], [2.031, 8.558, 21.275], [7.274, 9.971, 21.754], [3.774, 0.912, 23.282], [3.42, -0.03, 15.152], [3.617, 1.084, 16.868], [1.963, 3.112, 19.172], [5.526, 2.059, 22.856], [0.25, 4.504, 19.562], [5.341, 4.749, 17.857], [3.78, 8.603, 23.234], [0.293, 0.503, 18.006], [3.854, 5.915, 16.01], [2.027, 5.836, 21.466], [7.277, 6.162, 23.278], [7.295, 4.663, 19.595], [7.276, 4.721, 21.752], [2.027, 3.308, 21.271], [5.0, 9.978, 17.29], [5.529, 3.305, 21.269], [3.775, 9.971, 21.757], [4.126, 7.52, 18.797], [9.026, 8.556, 21.272], [8.595, 8.185, 16.506], [0.277, 6.162, 23.28], [5.524, 0.584, 21.468], [7.276, 0.913, 23.278], [2.06, 9.969, 17.609], [0.14, 5.698, 17.476], [9.056, 4.428, 17.606], [9.025, 2.059, 22.853], [3.777, 3.354, 23.228], [3.789, 9.884, 19.706], [2.028, 7.307, 22.858], [2.026, 0.586, 21.467], [0.275, 0.914, 23.28], [3.778, 6.16, 23.278], [3.696, 2.024, 18.906], [1.684, 6.979, 18.151], [3.655, 4.494, 19.65], [0.276, 9.973, 21.756], [3.776, 4.721, 21.752], [7.312, 5.478, 17.74], [7.248, 2.262, 18.818], [5.395, 3.123, 19.113], [3.517, 5.826, 17.955], [6.734, 7.345, 16.965], [0.389, 9.605, 19.61], [3.527, 2.747, 15.62], [5.527, 7.308, 22.854], [2.026, 2.059, 22.856], [0.275, 8.604, 23.231], [5.446, 9.06, 18.952], [7.261, 9.572, 19.575], [5.454, 2.144, 17.099], [9.026, 0.583, 21.466], [2.226, 8.687, 19.115], [5.524, 8.556, 21.269], [7.402, 1.982, 16.665], [9.291, 1.838, 17.389], [5.527, 5.833, 21.463], [0.278, 1.884, 19.514], [7.274, 8.604, 23.228], [1.977, 4.478, 17.662], [7.276, 3.355, 23.23], [9.417, 9.613, 17.517], [0.273, 3.355, 23.227], [0.276, 4.723, 21.753], [9.027, 7.308, 22.857], [9.027, 5.835, 21.466], [8.895, 6.925, 18.254], [9.12, 3.116, 19.169], [4.988, 3.994, 15.976], [0.491, 6.543, 11.991], [1.791, 6.863, 14.846], [9.317, 10.326, 13.71], [3.092, 8.52, 13.525], [5.742, 8.203, 12.225], [10.222, 7.179, 16.113], [0.481, 4.79, 15.63], [7.44, 10.404, 15.787], [7.078, 4.053, 16.109], [1.636, 1.926, 17.277], [1.777, 3.412, 15.964], [3.727, 7.522, 11.403], [9.114, 4.099, 14.21], [9.027, 8.673, 19.34], [5.342, 8.626, 15.176]]}, "run_times": ["melt and quench of 2 cells with the learned potential PET-MAD, 64 runs (160 atoms): 1,977 to 6,755 s each on 4 vCPUs (AMD EPYC, Intel Xeon).", "r²SCAN relaxation, 128 runs (160 atoms): 87 to 1,146 s each on 16 vCPUs (AMD EPYC, Intel Xeon).", "HSE06 single point, 4 runs (160 atoms): 406 to 487 s each on 16 vCPUs (AMD EPYC)."]}